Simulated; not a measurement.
{"formula": "Na3SbS4", "space_group": "P-42_1c", "property": "the electronic and static permittivities, Born charges and optical vibrations at Γ", "method": {"name": "the dielectric response, starting from the crystal as relaxed in HSE06", "program": "our DFT code", "run_in": "HSE06", "as_run": ["Our DFT code calculated the response to a field and the vibrations at Γ by perturbation theory in HSE06, for the relaxed crystal. The force constants come from a coarser k-mesh than usual, and are corrected by the change that r²SCAN shows between the two."], "by_quantity": ["birefringence: HSE06, of the electrons alone, at long wavelengths; in size", "refractive index: HSE06, of the electrons alone, at long wavelengths"], "in_general": "Perturbation theory gives the electronic permittivity and, except in most magnets, the Born charges. Where it can't take the ground state's functional, another stands in. Harmonic vibrations give the ions' part. Against measurements, r²SCAN's electronic permittivity was typically 5% off (HSE06's 2%), at worst 31% high or 66% low, and the top frequency 3%. Across 120 crystals, r²SCAN's static permittivity was typically 4% off below 20, and 21% above. Our DFT code gives the electrons' response and force constants. A repeat uses VASP. Our own scripts take slopes where runs give only forces or Berry phases, impose symmetry and sum rules, find the modes, and apply Gonze and Lee's formulas."}, "notes": ["Our DFT code calculated the response to a field and the vibrations at Γ by perturbation theory in HSE06, for the relaxed crystal. The force constants come from a coarser k-mesh than usual, and are corrected by the change that r²SCAN shows between the two."], "structure": {"cell": {"a": 7.181, "c": 7.343}, "sites": [["Na", "2a", 0, 0, 0], ["Na", "4d", 0, 0.5, 0.0815], ["Sb", "2b", 0, 0, 0.5], ["S", "8e", 0.1693, 0.2073, 0.3197]], "relaxed_in": "HSE06", "starting_structure": "a measured one from the Crystallography Open Database"}, "values": {"electronic_permittivity": 4.08, "static_permittivity": 14.6, "refractive_index": 2.02, "birefringence": 0.013, "lowest_optical_vibration_at_Γ_in_cm⁻¹": 22, "highest_vibration_at_Γ_without_the_longitudinal_shift_in_cm⁻¹": 402, "highest_vibration_at_Γ_with_the_longitudinal_shift_in_cm⁻¹": 412}, "notes_on_the_results": {"notes": ["Electronic permittivity ε∞, with the ions held: 4.10 in the plane of a and b and 4.05 along c, with a mean of 4.08. Well below the gap and above the vibrations, the mean gives a refractive index of 2.020, and the birefringence is 0.013, with the lower index for a field along c.", "Born charges in e, as means over directions: Na1 +1.27 (principal values +1.16, +1.16 and +1.48), Na2 +1.20 (principal values +1.08, +1.11 and +1.41), Sb +3.01, S −1.67 (principal values −2.15, −1.44 and −1.41).", "Static permittivity, with the ions free and the cell held: 15.3 in the plane of a and b and 13.1 along c, with a mean of 14.6. Of the 10.5 that the ions add to the mean, 4.55 comes from the vibration at 50 cm⁻¹ (kinetic energy 84% Na), 1.61 from that at 62 cm⁻¹ (84% Na) and 1.35 from that at 192 cm⁻¹ (65% S and 25% Na). The polar vibrations' mean frequency, weighted by what each adds and taken over inverse squares, is 65 cm⁻¹. That leaves out those under 50 cm⁻¹, which together add only 0.06.", "Optical vibrations at Γ, without the longitudinal shift, run from 22 to 402 cm⁻¹, and number 45. The lowest one's kinetic energy is 57% Na and 38% S, and the highest one's 72% S and 26% Sb. With the field that a long polar wave brings, the highest frequency in any direction is 412 cm⁻¹."]}, "run_times": {"this_calculation": ["Our DFT code, HSE06 DFPT Γ-point phonons with their ground state (16 atoms, 3×3×3 k-mesh): 3.7 min on 32 vCPUs (AMD EPYC).", "Our DFT code, r²SCAN DFPT Γ-point phonons with their ground state, 2 runs (16 atoms): 32 s (3×3×3 k-mesh) and 32 s (36 k-points) on 16 vCPUs (AMD EPYC).", "Our DFT code, HSE06 single point (16 atoms, 3×3×3 k-mesh): 23 s on 16 vCPUs (Intel Xeon).", "Our DFT code, HSE06 DFPT permittivity and Born charges with their ground state (16 atoms, 3×3×3 k-mesh, 6×6×6 k-mesh for the field's response in a reduced basis, 2×2×2 k-mesh for the exact exchange in that response): 17 min on 32 vCPUs (AMD EPYC).", "Together these used 11 vCPU-hours."]}}